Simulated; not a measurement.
{"formula": "LaAgZn11", "space_group": "C2/m", "property": "optical response and colour of a metal", "method": {"name": "r²SCAN", "program": "dft", "known_error": "In our tests on 21 metals, its reflectance near 633 nm missed the measured one by 4 percentage points in the median, but by 19 to 28 in copper, TiN and AuAl₂, and in an earlier test by 38 in VN."}, "notes": ["The spectrum is that of independent particles, without local fields or spin–orbit coupling. The free electrons' damping isn't calculated, but taken as 0.1 eV. The transitions between bands are smeared by 0.1 eV, and their lifetimes, which would smooth peaks and dips, are left out.", "A reflectance is a flat surface's at normal incidence, and the colour is that of its mirror reflection in daylight. They and ε are means over polarisations. The film is free-standing and has that mean ε, and the sunlight is AM1.5G. The sphere is far smaller than the wavelength, and a value for a range is a mean over photon energy. The dip is the lowest clear local minimum from 390 to 750 nm, and its place is only rough.", "r²SCAN misplaces the f levels of La, so the transitions from or to them are unreliable.", "The lowest plasmon is taken as the first energy at which ε₁ rises through zero with an ε₂ under 2, or under 5 if that zero is sharp. The strongest peak of energy loss can lie far higher. Over 8 eV ε₁ often grazes zero, so the plasmon can be many eV wide, and another zero could have counted. Its energy hasn't been tested against measurement."], "values": {"unscreened_plasma_energy_of_free_electrons_eV": 5.31, "least_unscreened_plasma_energy_over_polarisations_eV": 4.41, "polarisation_of_plasmon_and_onset": "in the direction in which the crystal conducts best", "lowest_plasmon_eV": 12.04, "interband_onset_eV": null, "reflectance_percent": {"450 nm": 71, "550 nm": 72, "633 nm": 69, "650 nm": 69}, "permittivity_at_633_nm": {"ε1": -13, "ε2": 34}, "dip_in_reflectance": {"wavelength_nm": 720, "reflectance_percent": 68}, "interband_ε2": {"0.5 eV": 99, "0.75 eV": 65, "1 eV": 43, "1.25 eV": 37, "1.5 eV": 39, "2 eV": 33, "3 eV": 11, "5 eV": 5.0}, "plasmonic_quality_−ε1/ε2_at_633_nm": 0.39, "colour_CIELAB": {"L*": 88, "a*": -2, "b*": 0, "C*": 2}, "sunlight_absorbed_by_an_opaque_piece_percent": 29, "daylight_through_a_10_nm_film_percent": 13, "width_of_hyperbolic_range_eV": 0.0, "absorption_of_a_small_sphere_in_water_um2_per_um3": {"400 to 700 nm": 11, "700 to 1350 nm": 3.3}, "mean_interband_ε2_from_800_to_2500_nm": 52}, "structure": {"cell": {"a": 5.156, "b": 12.76, "c": 6.849, "beta": 111.76}, "sites": [["La", "2a", 0, 0, 0], ["Ag", "2c", 0, 0, 0.5], ["Zn", "2d", 0, 0.5, 0.5], ["Zn", "4e", 0.25, 0.25, 0], ["Zn", "8j", 0.1063, 0.3854, 0.2242], ["Zn", "8j", 0.1808, 0.1799, 0.3557]], "relaxed_in": "r²SCAN", "starting_structure": "a calculated one from the Alexandria database"}, "ground_state": {"method": "r²SCAN", "program": "dft", "energy_above_hull_meV_per_atom": 49, "magnetic_order": "none"}, "notes_on_the_results": {"notes": ["The free electrons' plasma energy is 5.31 eV (6.5 at 3° from a, 4.8 nearly perpendicular to the ab plane and 4.4 along b). The plasmon is given for light polarised in the direction in which the crystal conducts best. With the transitions between bands, the lowest plasmon lies at 12.04 eV, where that polarisation's ε₁ rises through zero and ε₂, with the free electrons' part, is 0.85.", "For light polarised in the direction in which the crystal conducts best, the ε₂ of the transitions between bands is already over 1 at 0.3 eV, the lowest energy that is looked at, so no onset is given. A clear window, in which it stays under 1 just above the plasmon, is looked for only where the plasmon lies under 5 eV.", "The absorption of a small sphere of it in water has no strong, clear peak between 0.5 and 5 eV, but rises to 79 μm² per μm³ by 5 eV. The sphere's plasmon needs ε₁ near −3.5 and a small ε₂.", "From 1.23 eV to 1.36 eV, ε₁ is negative for one polarisation and positive for another. But to count as hyperbolic it has to be larger in size than ε₂ in both, and no such range is 0.05 eV wide. Within that stretch it comes nearest at 1.28 eV, where ε is −28 + 29i along a and 1.2 + 45i along b."]}, "run_times": {"this_property": ["r²SCAN single point with independent-particle optics (13 atoms, 375 k-points, 158 bands, k·p interpolation between the k-points): 83 s on 16 vCPUs (AMD EPYC)."]}}